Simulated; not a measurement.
{"material": "amorphous Si₇₆Al₂₄ oxynitride with 5% N", "nominal_atomic_percent": {"Al": 8.47, "N": 3.24, "O": 61.48, "Si": 26.82}, "how_its_cells_were_made": "The learned potential PET-MAD-S 1.6 cooled 6 melts of about 102 atoms (starting temperature 4200 to 4500 K) at 93 to 99 K/ps, with its pressure corrected to DFT's, to 45% of their starting temperature, and then to 300 K in a few ps. VASP, in r²SCAN+rVV10 without spin, then relaxed each glass's atoms and volume at 0 K. Springs kept the hot anions from pairing. So fast a quench leaves more disorder than a real glass has, and the composition may really crystallise or unmix.", "cells": 6, "density": {"method": "The volume that VASP's r²SCAN+rVV10 gave after the learned potential's quench.", "known_error": "It was 4% from the measured density (root mean square) in 45 oxide glasses and dense films.", "g_per_cm3": 2.38}, "thermal_conductivity": {"method": "Calculated by the harmonic theory of Allen and Feldman, in r²SCAN+rVV10 without spin, by our plane-wave PAW DFT code. That relaxed each cell's atoms again at its volume, to 0.003 eV/Å, and found its force constants by perturbation theory, at 500 eV and Γ. They were interpolated to 4×4×4 wavevectors, with the long-ranged forces of the Born charges. A mode's diffusivity sums its couplings to the others by the heat flux, and we gave that sum's delta function a Gaussian's standard deviation of 1.5 meV, which is four spacings of the lower half of the modes. The modes have Bose–Einstein statistics, and the structure is frozen at every temperature. Anharmonicity, the long free paths of sound waves, any electrons' heat and a film's interfaces are left out.", "known_error": "It usually reads low, and it failed its check on films. For about 55 bulk oxide glasses at room temperature, it gave a median 0.8 of the measured value, and 0.65 to 1.1 for eight in ten. About a quarter of those were measured as diffusivities, which we multiplied by our own heat capacities. For 19 oxide and nitride films the median was 0.8 too, but that range was 0.5 to 1.6, and it predicted the changes between one laboratory's films no better than assuming none. In–Zn and In–Ga–Zn oxides read 0.45 to 0.75, and no oxide of Hf or Zr could be checked. Other temperatures are nearly unchecked, and the cold values can be much lower still, as Si₃N₄'s was at 100 K.", "numerical_tests": "In tests on three to fourteen oxide cells each, other k-points, a higher cutoff or HSE06 moved the value at 300 K by under 2%. Twice the atoms moved Al₂O₃'s by 2%, and SiO₂'s by −1 ± 8%. VASP's force constants, with our own sum, agreed within 3% in two cells.", "at_300_k_w_per_m_k": 0.948, "its_standard_error_over_the_cells": 0.02, "by_cell_at_300_k_w_per_m_k": {"1": 0.972, "2": 0.984, "3": 0.941, "4": 1.01, "5": 0.869, "6": 0.91}, "thermal_diffusivity_at_300_k_mm2_per_s": 0.535, "by_temperature_w_per_m_k": {"100 K": 0.451, "150 K": 0.641, "200 K": 0.776, "250 K": 0.874, "300 K": 0.948, "400 K": 1.05, "500 K": 1.11, "600 K": 1.15}}, "minimum_thermal_conductivity": {"method": "Cahill and Pohl's formula, for comparison, with the speeds of sound from Voigt's averages of VASP's r²SCAN+rVV10 elastic constants. For those a learned potential proposed how the ions follow a strain.", "known_error": "For about 75 oxides and nitrides, the value at 300 K was a median 1.0 times the measured one, and 0.7 to 1.6 for eight in ten. Such cells' Young's moduli average about a fifth under the measured ones, so the speeds are probably a tenth low.", "longitudinal_and_transverse_speeds_km_per_s": [6.39, 3.79], "at_300_k_w_per_m_k": 1.1, "at_high_temperature_w_per_m_k": 1.3}, "thermodynamics": {"method": "Our harmonic sums over the same r²SCAN+rVV10 modes of our DFT code, at constant volume.", "known_error": "They weren't checked against measurements. They leave out anharmonicity, expansion, the glass transition and the configurational entropy.", "heat_capacity_j_per_g_k": {"100 K": 0.255, "150 K": 0.411, "200 K": 0.542, "250 K": 0.653, "300 K": 0.745, "400 K": 0.885, "500 K": 0.979, "600 K": 1.04}, "vibrational_entropy_at_300_k_j_per_k_and_mole_of_atoms": 13.8, "zero_point_energy_mev_per_atom": 102.0}, "vibrations": {"method": "Our sums over the same harmonic r²SCAN+rVV10 modes and Allen–Feldman diffusivities of our DFT code, with the cells pooled. A participation ratio is 1 where all atoms share a mode's energy equally.", "known_error": "They weren't checked against measurements. In four cells of various glasses, VASP's wavenumbers agreed within about 5 cm⁻¹ (root mean square). So small a cell describes the lowest band poorly, and overstates a localised mode's participation ratio.", "columns": ["per cent of the modes", "their mean diffusivity in mm²/s", "per cent of the conductivity at 300 K", "their mean participation ratio at Γ", "per cent of the infrared intensity at Γ, by the Born charges of every cell"], "by_wavenumber_per_cm": {"0 to 100": [5.0, 1.004, 15.3, 0.46, 0.1], "100 to 200": [11.7, 0.783, 27.3, 0.5, 0.5], "200 to 300": [12.6, 0.61, 21.2, 0.47, 1.8], "300 to 400": [13.4, 0.47, 15.6, 0.49, 4.6], "400 to 500": [11.4, 0.346, 8.5, 0.45, 10.2], "500 to 600": [6.6, 0.315, 3.7, 0.37, 4.5], "600 to 700": [5.8, 0.381, 3.3, 0.36, 4.6], "700 to 800": [7.6, 0.279, 2.5, 0.31, 7.7], "800 to 900": [6.2, 0.156, 0.9, 0.2, 9.8], "900 to 1000": [3.2, 0.072, 0.2, 0.07, 9.5], "1000 to 1100": [7.6, 0.163, 0.6, 0.17, 28.7], "1100 to 1200": [6.8, 0.27, 0.7, 0.19, 14.4], "1200 to 1300": [2.2, 0.229, 0.2, 0.09, 3.6]}}, "dielectric_response": {"method": "Perturbation theory in r²SCAN+rVV10 by our DFT code, on a shifted 2×2×2 mesh, with the ions' part from the harmonic modes at Γ. One soft mode can dominate that part in a cell, so these are medians over every cell.", "known_error": "These weren't themselves checked against measurements. In 356 oxide cells both constants were a median 2% above those of a method in VASP, whose static constant erred by about 25% against measured oxides. That one was 1.6 to 1.8 times too high for five of nine films with much La or Zr, and only 0.4 to 0.6 of the four highest measured constants, those of Nb₂O₅, SrTa₂O₆, LaLuO₃ and a bismuth borate.", "electronic_dielectric_constant": 2.32, "static_dielectric_constant": 4.68, "mean_born_charges_e": {"Al": 2.65, "N": -1.94, "O": -1.65, "Si": 3.17}}, "run_times": ["r²SCAN+rVV10 relaxation, perturbation theory with a field and Allen–Feldman sums in our DFT code, 6 runs (99 to 102 atoms): 363 to 438 s each on 16 vCPUs (AMD EPYC)."]}